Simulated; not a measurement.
{"formula": "AlAs", "space_group": "F-43m", "property": "the optical frequencies, with the atoms that move in each", "method": {"name": "lattice dynamics at Γ, starting from the crystal as relaxed in LDA", "program": "our DFT code", "run_in": "LDA", "as_run": ["Our DFT code calculated the vibrations at Γ by perturbation theory in LDA, for the relaxed crystal."], "in_general": "The harmonic frequencies at the zone centre of the primitive cell are calculated in the ground state's own method and magnetic order, for a metal or an insulator. They leave out the longitudinal shift, anharmonicity and the rest of the zone, so they can't show that a crystal is stable. Against 15 or more crystals' measurements, r²SCAN's and HSE06's highest frequency was typically 2 or 3% off, more if soft. Our DFT code gives the force constants, or VASP the forces on displaced atoms, from which our own scripts take them. The scripts impose the crystal's symmetry and the acoustic sum rule, and find the modes."}, "notes": ["Our DFT code calculated the vibrations at Γ by perturbation theory in LDA, for the relaxed crystal."], "values": {"lowest_optical_vibration_at_Γ_in_cm⁻¹": 358, "highest_vibration_at_Γ_without_the_longitudinal_shift_in_cm⁻¹": 358}, "structure": {"cell": {"a": 5.629}, "sites": [["Al", "4a", 0, 0, 0], ["As", "4c", 0.25, 0.25, 0.25]], "relaxed_in": "LDA", "starting_structure": "a measured one from the Crystallography Open Database"}, "notes_on_the_results": {"notes": ["Optical vibrations at Γ in cm⁻¹: 358 (×3). Its kinetic energy is 74% Al and 26% As. In a polar crystal these are the transverse frequencies.", "Each element's frequency in cm⁻¹, if one of its atoms moved in every primitive cell, all in step, with the other atoms held, as a root mean square over sites and directions: Al 307 and As 184. That leaves out the forces between an atom and its own copies, the nearest 4.0 Å away, so an atom that moved alone could be far faster. The root mean square of all the frequencies at Γ, with the three acoustic ones as zero, is 253 cm⁻¹."]}, "run_times": {"this_calculation": ["Our DFT code, LDA DFPT Γ-point phonons with their ground state (2 atoms, 7×7×7 k-mesh): 3 s on 4 vCPUs (Intel Xeon)."]}}